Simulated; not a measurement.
{"formula": "BaIrInGe", "space_group": "P4/nmm", "property": "plasma frequency and Fermi velocity", "method": {"name": "r²SCAN", "program": "The DFT code and BoltzTraP2 26.3.1", "known_error": "In our tests on 28 metals, its plasma frequencies missed the measured ones by 13% in the median and were mostly too high, most of all in the magnets Fe and FeSn, at 1.7 and 2.6 times the measured."}, "notes": ["BoltzTraP2 interpolated the bands from 612 irreducible k-points. The sums over the Fermi surface are at 300 K, without spin–orbit coupling. The plasma frequency is Drude's, unscreened. All electrons are taken to have one mean free path λ, which isn't calculated. Correlations that make electrons heavier are left out."], "values": {"plasma_frequency_eV": 4.63, "rms_fermi_velocity_1e5_m_per_s": 9.52, "resistivity_times_mean_free_path_1e-16_ohm_m2": 23.8, "lowest_plasma_frequency_eV": 1.26, "highest_plasma_frequency_eV": 5.59, "resistivity_times_mean_free_path_along_best_axis_1e-16_ohm_m2": 16.6, "resistivity_times_mean_free_path_along_worst_axis_1e-16_ohm_m2": 193}, "structure": {"origin_choice": 2, "cell": {"a": 4.207, "c": 12.371}, "sites": [["Ba", "2c", 0.25, 0.25, 0.2352], ["Ir", "2a", 0.75, 0.25, 0], ["In", "2b", 0.75, 0.25, 0.5], ["Ge", "2c", 0.25, 0.25, 0.8961]], "relaxed_in": "r²SCAN", "starting_structure": "a calculated one from the Alexandria database"}, "ground_state": {"method": "r²SCAN", "program": "dft", "energy_above_hull_meV_per_atom": 98, "magnetic_order": "none"}, "notes_on_the_results": {"notes": ["The plasma frequency is 5.59 eV in the ab plane and 1.26 along c, with a root mean square of 4.63. On their own k-mesh, these sums have 0.25 states per eV and atom at the Fermi level.", "The resistivity times λ is 16.6 × 10⁻¹⁶ Ω m² in the ab plane and 193 along c, with a harmonic mean of 23.8."]}, "run_times": {"this_property": ["r²SCAN single point with band energies, 2 runs (8 atoms, 196 k-points): 16 s (bands at 45 k-points) and 31 s (bands at 105 k-points) on 4 vCPUs (Intel Xeon).", "r²SCAN single point with band energies, 5 runs (8 atoms, 196 k-points): from 11 s (bands at 320 k-points) to 17 s (bands at 612 k-points) on 16 vCPUs, summing to 70 s.", "BoltzTraP2, band interpolation and Boltzmann transport, 4 runs (8 atoms, 8 bands): from 8 s (45 irreducible k-points) to 12 s (612 irreducible k-points) on 4 vCPUs (AMD EPYC), summing to 36 s.", "Together these used 24 vCPU-minutes."]}}